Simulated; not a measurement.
{"formula": "Ca2Ag3AsO6", "space_group": "C2/m", "property": "electronic permittivity and Born charges", "method": {"name": "HSE06 perturbation theory, with the ions held, on the structure from r²SCAN", "program": "dft", "known_error": "In our tests of HSE06 on 19 crystals without moments, the electronic permittivity was typically 2% from the measured one, and at worst 35% too low."}, "notes": ["The indices and the reflectance, at normal incidence, hold well below the gap and above the vibrations, and the polarisability is by Clausius and Mossotti's relation. A single permittivity is a mean over directions, and the single index and the reflectance follow from the mean electronic permittivity. The principal indices are listed lowest first, and the birefringence is their spread.", "Tensors have x along a and y in the plane of a and b, and a Born tensor is that of the atom at its site's listed position, with a row for each direction of the field. An element's sites are numbered in the structure's order.", "The structure's stability wasn't tested in HSE06.", "The remaining notes are on the crystal's structure and ground state.", "r²SCAN puts Cu's and Ag's filled d levels too high, so such a compound's gap is typically 0.8 to 1.5 eV too narrow, and can close."], "caution": "Some of these results are doubtful; see the notes after them.", "values": {"electronic_permittivity": 4.36, "refractive_index": 2.09, "principal_refractive_indices": [2.078, 2.086, 2.097], "birefringence": 0.018, "reflectance_below_the_gap": 0.124, "electronic_polarisability_Å3_per_formula_unit": 21.9, "electronic_permittivity_tensor": [[4.39, 0, -0.01], [0, 4.32, 0], [-0.01, 0, 4.36]], "born_charges_e": [{"site": "Ag1", "mean": 0.96, "tensor": [[0.82, 0, 0.43], [0, 0.32, 0], [0.24, 0, 1.74]]}, {"site": "Ag2", "mean": 0.95, "tensor": [[0.45, 0, -0.3], [0, 0.65, 0], [-0.2, 0, 1.75]]}, {"site": "Ca", "mean": 2.46, "tensor": [[2.65, 0, 0.03], [0, 2.72, 0], [0.01, 0, 2.0]]}, {"site": "As", "mean": 4.77, "tensor": [[4.73, 0, -0.05], [0, 4.42, 0], [0.02, 0, 5.15]]}, {"site": "O1", "mean": -2.09, "tensor": [[-2.36, 0, -0.24], [0, -1.51, 0], [-0.5, 0, -2.39]]}, {"site": "O2", "mean": -2.09, "tensor": [[-1.76, 0.29, 0.16], [0.28, -2.11, -0.12], [0.27, -0.37, -2.4]]}]}, "structure": {"cell": {"a": 5.698, "b": 9.957, "c": 6.441, "beta": 108.19}, "sites": [["Ag", "2a", 0, 0, 0], ["Ag", "4g", 0, 0.3586, 0], ["Ca", "4h", 0, 0.1669, 0.5], ["As", "2d", 0, 0.5, 0.5], ["O", "4i", 0.1678, 0, 0.3358], ["O", "8j", 0.078, 0.3629, 0.336]], "relaxed_in": "r²SCAN", "starting_structure": "a calculated one from the Alexandria database"}, "ground_state": {"method": "r²SCAN", "program": "dft", "energy_above_hull_meV_per_atom": 62, "magnetic_order": "none"}, "notes_on_the_results": {"notes": ["Where the gap without exact exchange is narrow or closed, as it is here, HSE06's electronic permittivity can be far off."]}, "run_times": {"this_property": ["HSE06 single point (12 atoms, 3×3×3 k-mesh): 10 s on 16 vCPUs (Intel Xeon).", "HSE06 DFPT permittivity and Born charges with their ground state (12 atoms, 3×3×3 k-mesh, further k-points of its own for the field's response): 45 s on 16 vCPUs (AMD EPYC).", "Together these used 15 vCPU-minutes."]}}